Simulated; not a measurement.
{"formula": "Li3LaU2Se6", "space_group": "C2/m", "property": "effective masses", "method": {"name": "r²SCAN without spin–orbit coupling or phonons, as the bare bands' conductivity masses, averaged over each edge's carriers at 300 K", "program": "The DFT code and BoltzTraP2 26.3.1", "known_error": "Our tests don't cover masses that fail their checks, or that are from a gap under 0.1 eV."}, "notes": ["Carrier masses, by BoltzTraP2 on the DFT code's bands in r²SCAN without spin–orbit coupling, whose gap is 0.08 eV. They are averaged over the carriers in all of a band edge's valleys at 300 K, with one relaxation time. Below, k is in the reciprocal axes of the conventional cell. The figures in these notes are only a guide, and aren't given as values.", "In reality an actinide's 5f bands are much changed by spin–orbit coupling and by correlation, which are left out, so the figures for any edge that is made of them are only a rough guide.", "The remaining notes are on the crystal's structure and ground state.", "A partly filled 5f shell has several states in r²SCAN, and a calculation can end in one that is up to 0.1 eV per atom above the lowest, with another gap and another ranking of the magnetic orders.", "The ground state's moments on uranium are the spins alone, without the orbital moments that spin–orbit coupling brings. The real moments on uranium, and their order, may be quite different, or they may vanish.", "r²SCAN puts the filled 5f levels of uranium too high and the empty ones too low, so the real gap may be much wider than r²SCAN's.", "r²SCAN can choose the wrong magnetic order, or give one to a crystal that really has none."], "caution": "Some of these results are doubtful; see the notes after them.", "structure": {"cell": {"a": 7.304, "b": 12.654, "c": 6.971, "beta": 110.39}, "sites": [["Li", "2a", 0, 0, 0], ["Li", "4g", 0, 0.3297, 0], ["La", "2d", 0, 0.5, 0.5], ["U", "4h", 0, 0.1663, 0.5], ["Se", "4i", 0.2469, 0, 0.7602], ["Se", "8j", 0.2444, 0.1699, 0.2418]], "relaxed_in": "r²SCAN", "starting_structure": "a calculated one from the Alexandria database"}, "values": {"electron_mass_mₑ": null, "hole_mass_mₑ": null}, "ground_state": {"method": "r²SCAN", "program": "dft", "energy_above_hull_meV_per_atom": 29, "magnetic_order": "ferromagnetic", "kind_of_order_is_decided_in_this_method": false}, "notes_on_the_results": {"notes": ["Electrons, whose edge lies at the zone-boundary point k = (0, 1, 0): 0.21 mₑ along b, 0.22 along a and 0.53 normal to the ab plane, with a harmonic mean of 0.27. Their density-of-states mass, that of one band with both spins which would hold as many carriers as all their valleys do, is 0.52 mₑ. At the edge's own wavevector, the next band of its spin lies 1.13 eV higher. Among the states within 0.1 eV of the edge, that vertical distance falls to about 0.45 eV. The other spin's edge lies about 0.38 eV higher.", "Holes, whose edge lies at the zone-boundary point k = (0.5, 0.5, 0): 1.58 mₑ along a, 1.68 along b and 14.6 normal to the ab plane, with a harmonic mean of 2.31. Their density-of-states mass, that of one band with both spins which would hold as many carriers as all their valleys do, is 5.34 mₑ. At the edge's own wavevector, the next band of its spin lies 0.15 eV lower. Among the states within 0.1 eV of the edge, that vertical distance falls to zero. The other spin's edge lies about 2.06 eV lower.", "The interpolation failed our checks on a uniform k-mesh of 210 points, so these masses are from one of 504, with any finer points near the band edges.", "With a gap under 0.1 eV the masses are unsure, since a slight error in the levels could close it, or change a light mass greatly.", "The remaining notes are on the crystal's structure and ground state.", "The magnetic order is undecided, since an order that lay near or below parallel spins in rougher runs has no final run on this structure.", "A distortion to a lower symmetry shifts atoms by up to 0.01 Å, which is averaged out in the structure that is given."]}, "run_times": {"this_property": ["r²SCAN single point with band energies, 10 runs (12 atoms, 336 k-points, spin-polarised): from 54 s (bands at 266 k-points) to 4.4 min (bands at 320 k-points) on 16 vCPUs, summing to 18 min.", "BoltzTraP2, band interpolation and Boltzmann transport (12 atoms, 9 bands, 617 irreducible k-points): 13 s on 4 vCPUs (AMD EPYC).", "BoltzTraP2, band interpolation and Boltzmann transport (12 atoms, 9 bands, 1,759 irreducible k-points): 30 s on 32 vCPUs (AMD EPYC).", "Together these used 5.0 vCPU-hours."]}}